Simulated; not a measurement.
{"formula": "YBiNi2O6", "space_group": "R3", "property": "piezoelectric response", "method": {"name": "r²SCAN+U (U = 2.4 eV on Ni), from the Berry phases and stresses of strained cells, the Born charges and the vibrations at Γ, at 0 K, with those charges from Berry phases, and with the electronic permittivity in HSE06, in its magnetic order", "program": "dft", "known_error": "In our tests of r²SCAN on three crystals like wurtzite, d₃₃ was 2 to 20% from the measured one, and a soft crystal's coefficients, or those whose electrons' and atoms' parts largely cancel, can be much further off; none of those tests was on a magnet."}, "notes": ["Perturbation theory here doesn't take r²SCAN with spin, so the electronic permittivity, on which k² and g rest in part, is HSE06's. In our tests HSE06's electronic permittivity was 5% below the measured one in MnO, and 7 to 25% below PBEsol+U's in four oxides.", "The coefficients are the independent ones of one domain, in Voigt's notation, with x along a and y in the plane of a and b. e is for a held strain, and d for a free crystal. Both change sign in the inverted crystal.", "The values leave out spin–orbit coupling.", "The remaining notes are on the crystal's structure and ground state.", "In our tests on oxides of divalent Mn or Ni, the gap in r²SCAN with a U was mostly too narrow, by up to 1.8 eV.", "r²SCAN+U can choose the wrong magnetic order, or give one to a crystal that really has none."], "structure": {"cell": {"a": 5.374, "c": 14.348}, "sites": [["Y", "3a", 0, 0, 0], ["Bi", "3a", 0, 0, 0.4895], ["Ni", "3a", 0, 0, 0.2853], ["Ni", "3a", 0, 0, 0.7881], ["O", "9b", 0.0151, 0.3148, 0.8824], ["O", "9b", 0.0247, 0.6285, 0.0532]], "relaxed_in": "r²SCAN+U (U = 2.4 eV on Ni)", "starting_structure": "a calculated one from the Alexandria database"}, "values": {"largest_longitudinal_e_C_per_m2": 1.41, "largest_longitudinal_d_pC_per_N": 8.9, "largest_shear_d_pC_per_N": 9.8, "size_of_hydrostatic_d_pC_per_N": 6.5, "largest_longitudinal_g_mV_m_per_N": 67.6, "largest_thickness_coupling_k2_percent": 8.2, "largest_shear_thickness_coupling_k2_percent": 5.0, "largest_clamped_film_e31f_C_per_m2": 0.78, "largest_harvesting_figure_GPa": 5.4, "e_C_per_m2": {"e11": -0.34, "e14": -0.04, "e15": 0.13, "e22": 0.22, "e31": -0.43, "e33": -1.41}, "d_pC_per_N": {"d11": -2.7, "d14": -0.6, "d15": 1.1, "d22": 1.7, "d31": 1.2, "d33": -8.9}, "elastic_constants_GPa": {"C11": 259, "C12": 133, "C13": 101, "C33": 186, "C44": 76.8, "C14": -5.2, "C15": -5.6}}, "ground_state": {"method": "r²SCAN+U", "program": "dft", "energy_above_hull_meV_per_atom": 28, "magnetic_order": "ferrimagnetic"}, "notes_on_the_results": {"notes": ["The longitudinal e is largest in size along c, at −1.41 C/m². Of that, +0.21 comes from the electrons with the atoms held, and −1.62 from the atoms' shifts, to which the vibration at 185 cm⁻¹ (40% Ni, 36% Y and 15% O, by kinetic energy) gives −1.20.", "A plate's most nearly longitudinal thickness vibration has a coupling k² of up to 8.2%, with the plate's normal along c. Along it, the static permittivity with the cell held is 13.6, and the stiffness against stretching is 186 GPa. A shear thickness vibration's k² is up to 5.0%, with the normal along (x, y, z) = (0.16, 0.55, 0.82). Its motion is along (x, y, z) = (0.26, 0.69, −0.68), with an e of 0.61 C/m² in size and a stiffness at zero field of 61.0 GPa. The static permittivity along that normal is 13.0.", "In a film that its substrate holds in the plane, the transverse coefficient e₃₁,f, which is the charge on its faces for a stretch in the plane, is up to 0.78 C/m² in size, with the film's normal along (x, y, z) = (0.50, 0.66, 0.57). With that normal, e₃₁,f is −0.78 C/m² for a stretch along (x, y, z) = (−0.68, −0.11, 0.72), against −0.26 for one across that. Of the −0.78, +0.05 comes from the electrons with the atoms held, and −0.83 from the atoms' shifts. The harvesting figure e₃₁,f²/ε is up to 5.4 GPa, with the normal along (x, y, z) = (0.49, 0.68, 0.55), where the film's relative permittivity is 12.7.", "In size, the largest longitudinal d is 8.9 pC/N, along c. The largest voltage coefficient g of a plate with electrodes on its faces, which is d over the free crystal's permittivity, both along its normal, is 67.6 mV m/N, along c. The largest shear coefficient of any cut is 9.8 pC/N in size, with the field along (x, y, z) = (0.19, 0.59, 0.79), and the shear in a plane that contains the field. The hydrostatic coefficient, which is the polarisation that an equal pressure on all sides gives, is 6.5 pC/N in size. For a field along the polar axis, in whichever sense gives the larger result, the least of the three principal strain coefficients is −1.2 pC/N.", "For comparison, the crystal was relaxed again and calculated wholly in PBEsol, with a U of 6.2 eV on Ni. Its volume there is 0.3% smaller. Its gap on the k-mesh is then 1.18 eV. That gives a largest longitudinal e of 1.34 C/m² and d of 8.6 pC/N. That relaxation, and any run in PBEsol with phonons or Berry phases, count in this record's times, but not in its values.", "The remaining notes are on the crystal's structure and ground state.", "Its opposed Ni moments are equal, as in an antiferromagnet, and it counts as ferrimagnetic only because no symmetry relates their sites."]}, "run_times": {"this_property": ["r²SCAN+U finite-difference Γ-point phonons with their ground state (10 atoms, 6×6×6 k-mesh, spin-polarised): 2.5 min on 16 vCPUs (AMD EPYC).", "r²SCAN+U single point with Berry-phase polarisation, 2 runs (10 atoms, spin-polarised): 24 s (6×6×6 k-mesh) and 33 s (7×7×7 k-mesh) on 4 vCPUs (AMD EPYC).", "r²SCAN+U single point with Berry-phase polarisation, 24 runs (10 atoms, spin-polarised): from 20 s (6×6×6 k-mesh) to 41 s (7×7×7 k-mesh) on 16 vCPUs, summing to 10 min.", "HSE06 single point (10 atoms, 4×4×4 k-mesh, spin-polarised): 28 s on 16 vCPUs (AMD EPYC).", "HSE06 DFPT permittivity and Born charges with their ground state (10 atoms, 4×4×4 k-mesh, further k-points of its own for the field's response, spin-polarised): 3.4 min on 16 vCPUs (AMD EPYC).", "PBEsol+U single point, 2 runs (10 atoms, spin-polarised): 9 s (98 k-points) and 22 s (7×7×7 k-mesh) on 4 vCPUs (AMD EPYC).", "PBEsol+U relaxation (10 atoms, 98 k-points, spin-polarised, 6 steps): 18 s on 4 vCPUs (AMD EPYC).", "PBEsol+U single point with band energies (10 atoms, 7×7×7 k-mesh, bands at 92 k-points, spin-polarised): 13 s on 16 vCPUs (AMD EPYC).", "PBEsol+U single point with band energies, 2 runs (10 atoms, 7×7×7 k-mesh, spin-polarised): 26 s (bands at 18 k-points) and 26 s (bands at 15 k-points) on 4 vCPUs (AMD EPYC).", "PBEsol+U DFPT Γ-point phonons, permittivity and Born charges with their ground state (10 atoms, 6×6×6 k-mesh, further k-points of its own for the field's response, spin-polarised): 73 s on 16 vCPUs (AMD EPYC).", "PBEsol+U single point with Berry-phase polarisation, 5 runs (10 atoms, 6×6×6 k-mesh, spin-polarised): 18 to 41 s each on 4 vCPUs (AMD EPYC), summing to 2.8 min.", "Together these used 5.1 vCPU-hours."]}}